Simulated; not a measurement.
{"formula": "Sr4Ga2Bi5", "space_group": "P2/m", "property": "relaxed structure and formation energy", "method": {"name": "r²SCAN+rVV10", "program": "dft"}, "notes": ["A learned potential took the relaxation's first steps, and DFT finished it. No distortion of lower symmetry was looked for, except any that an order of spins or orbitals brings, so the crystal may be unstable against one.", "The values with spin–orbit coupling rest on a further run, with no atom moved. All the others leave it out.", "The hull is built from a list of measured and predicted phases of these elements, in the same method. Most of those were relaxed by a learned potential and then loosely by DFT, which in a few left the potential's cell as it was.", "Without spin–orbit coupling, which lowers free atoms of Tl, Pb, Bi and Po, the cohesive energy is too high.", "The states at the Fermi level are averaged over about 0.1 eV.", "A label such as Sr1 counts that element's sites, in the structure's order.", "Our list of phases has no other structure of this formula, so none was compared."], "values": {"formation_energy_eV_per_atom": -0.704, "energy_above_hull_meV_per_atom": 85, "cohesive_energy_eV_per_atom": 3.12, "band_gap_eV": 0.0, "states_at_fermi_level_per_eV_per_atom": 0.37, "unenhanced_sommerfeld_coefficient_mJ_per_K2_per_mol_of_atoms": 0.86, "density_g_per_cm3": 7.05, "volume_Å3_per_atom": 32.88, "magnetic_order": "none", "formation_energy_with_spin_orbit_eV_per_atom": -0.703, "band_gap_with_spin_orbit_eV": 0.0, "states_at_fermi_level_with_spin_orbit_per_eV_per_atom": 0.37, "dimensions_of_bonding": 3, "is_polar": false, "nearest_neighbours_Å": {"Ga–Ga": 2.42, "Ga–Bi": 2.76, "Bi–Bi": 3.34, "Sr–Bi": 3.46}, "neighbours": {"Sr1": "6 Bi (2 at 3.47, 2 at 3.54 and 2 at 3.64 Å), 4 Ga (2 at 3.53 and 2 at 3.58 Å) and 1 Sr at 4.13 Å", "Sr2": "8 Bi at 3.46 to 3.65 Å, 2 Ga at 3.62 Å and 1 Sr at 4.19 Å", "Ga": "1 Ga at 2.42 Å, 2 Bi at 2.76 and 2.78 Å and 6 Sr (2 at 3.53, 2 at 3.58 and 2 at 3.62 Å)", "Bi1": "4 Bi (2 at 3.34 and 2 at 3.36 Å) and 4 Sr at 3.46 Å", "Bi2": "1 Ga at 2.76 Å, 2 Bi at 3.34 and 3.56 Å and 6 Sr (2 at 3.53, 2 at 3.54 and 2 at 3.64 Å)", "Bi3": "1 Ga at 2.78 Å, 2 Bi at 3.36 and 3.58 Å and 6 Sr (2 at 3.47, 2 at 3.58 and 2 at 3.65 Å)"}, "lowest_mixture_of_other_formulas": [{"formula": "Sr2Bi3", "space_group": "Pnna", "share_of_atoms": 0.657, "formation_energy_eV_per_atom": -0.855, "structure_is_from": "the Materials Project"}, {"formula": "SrGa4", "space_group": "I4/mmm", "share_of_atoms": 0.202, "formation_energy_eV_per_atom": -0.492, "structure_is_from": "the Materials Project"}, {"formula": "Sr3GaBi3", "space_group": "Cmce", "share_of_atoms": 0.141, "formation_energy_eV_per_atom": -0.903, "structure_is_by_analogy": true}], "energy_above_that_mixture_meV_per_atom": 85}, "structure": {"cell": {"a": 7.956, "b": 4.666, "c": 9.75, "beta": 92.11}, "sites": [["Sr", "2m", 0.2317, 0, 0.6032], ["Sr", "2m", 0.2893, 0, 0.1231], ["Ga", "2n", 0.4357, 0.5, 0.3855], ["Bi", "1b", 0, 0.5, 0], ["Bi", "2n", 0.0923, 0.5, 0.3366], ["Bi", "2n", 0.3707, 0.5, 0.8456]], "relaxed_in": "r²SCAN+rVV10", "before_relaxation": {"source": "a calculated one from the Alexandria database", "space_group": "P2/m", "cell": {"a": 8.037, "b": 4.709, "c": 9.938, "beta": 90.59}, "sites": [["Sr", "2m", 0.2334, 0, 0.6052], ["Sr", "2m", 0.2892, 0, 0.1247], ["Ga", "2n", 0.4341, 0.5, 0.3865], ["Bi", "1b", 0, 0.5, 0], ["Bi", "2n", 0.0877, 0.5, 0.3374], ["Bi", "2n", 0.3714, 0.5, 0.8465]]}}, "notes_on_the_results": {"notes": ["The formation energy is relative to fcc Sr (ferromagnetic in r²SCAN+rVV10, unlike the real metal; the moments lower that metal by about 8 meV per Sr atom), α-Ga and rhombohedral Bi.", "No moments survive from a start with parallel spins."], "on_the_method": {"known_error": "On compounds with a large volume per atom in our tests, it missed measured formation enthalpies by 0.06 eV per atom and volumes by 1.7% on average. Its competing phases and elements may have used any of our builds. Put on one zero, their energies agreed within 0.13 meV per atom in nine of ten, but about one magnetic run in fifty ended in another state."}}, "run_times": {"relaxation_and_ground_state": ["The learned potential PET-MAD, first guess at the structure, which DFT may not use (11 atoms): 15 s on 4 vCPUs (AMD EPYC).", "r²SCAN+rVV10 single point (11 atoms, 32 k-points, spin-polarised): 26 s on 4 vCPUs (AMD EPYC).", "r²SCAN+rVV10 single point, 3 runs (11 atoms): from 6 s (96 k-points, light settings) to 25 s (96 k-points, spin-polarised, light settings) on 16 vCPUs, summing to 45 s.", "r²SCAN+rVV10 relaxation (11 atoms, 96 k-points, 8 steps): 33 s on 16 vCPUs (Intel Xeon).", "r²SCAN+rVV10 single point with band energies (11 atoms, 120 k-points, bands at 184 k-points): 16 s on 16 vCPUs (AMD EPYC).", "r²SCAN+rVV10 single point with density of states (11 atoms, 72 k-points, 576-point k-mesh for the density of states): 11 s on 16 vCPUs (AMD EPYC).", "r²SCAN+rVV10+SOC single point with density of states (11 atoms, 72 k-points, 576-point k-mesh for the density of states): 61 s on 16 vCPUs (AMD EPYC).", "Together these used 47 vCPU-minutes."]}}